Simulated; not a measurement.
{"formula": "ZrTi2C2", "space_group": "R-3m", "property": "plasma frequency and Fermi velocity", "method": {"name": "r²SCAN", "program": "The DFT code and BoltzTraP2 26.3.1", "known_error": "In our tests on 28 metals, its plasma frequencies missed the measured ones by 13% in the median and were mostly too high, most of all in the magnets Fe and FeSn, at 1.7 and 2.6 times the measured."}, "notes": ["BoltzTraP2 interpolated the bands from 1008 irreducible k-points. The sums over the Fermi surface are at 300 K, without spin–orbit coupling. The plasma frequency is Drude's, unscreened. All electrons are taken to have one mean free path λ, which isn't calculated. Correlations that make electrons heavier are left out."], "values": {"plasma_frequency_eV": 3.23, "rms_fermi_velocity_1e5_m_per_s": 3.15, "resistivity_times_mean_free_path_1e-16_ohm_m2": 16.3, "lowest_plasma_frequency_eV": 2.74, "highest_plasma_frequency_eV": 3.46, "resistivity_times_mean_free_path_along_best_axis_1e-16_ohm_m2": 14.5, "resistivity_times_mean_free_path_along_worst_axis_1e-16_ohm_m2": 21.7}, "structure": {"cell": {"a": 3.184, "c": 22.965}, "sites": [["Zr", "3a", 0, 0, 0], ["Ti", "6c", 0, 0, 0.2246], ["C", "6c", 0, 0, 0.3973]], "relaxed_in": "r²SCAN", "starting_structure": "a calculated one from the Alexandria database"}, "ground_state": {"method": "r²SCAN", "program": "dft", "energy_above_hull_meV_per_atom": 96, "magnetic_order": "none"}, "notes_on_the_results": {"notes": ["The plasma frequency is 3.46 eV in the ab plane and 2.74 along c, with a root mean square of 3.23. On their own k-mesh, these sums have 0.54 states per eV and atom at the Fermi level.", "The resistivity times λ is 14.5 × 10⁻¹⁶ Ω m² in the ab plane and 21.7 along c, with a harmonic mean of 16.3."]}, "run_times": {"this_property": ["r²SCAN single point with band energies, 4 runs (5 atoms, 722 k-points): from 9 s (bands at 130 k-points) to 16 s (bands at 306 k-points) on 4 vCPUs (AMD EPYC), summing to 53 s.", "r²SCAN single point with band energies (5 atoms, 722 k-points, bands at 1,008 k-points): 14 s on 16 vCPUs (AMD EPYC).", "BoltzTraP2, band interpolation and Boltzmann transport, 3 runs (5 atoms, 3 bands): from 4 s (130 irreducible k-points) to 8 s (1,008 irreducible k-points) on 4 vCPUs (AMD EPYC), summing to 17 s.", "Together these used 8.4 vCPU-minutes."]}}